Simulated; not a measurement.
{"formula": "TlFeOsO6", "space_group": "P312", "property": "Mössbauer parameters", "of": {"nucleus": "189Os"}, "method": {"name": "r²SCAN", "program": "dft", "known_error": "These runs use the DFT code's usual PAW data, as the ground state did."}, "notes": ["The parameters are for atoms at rest. Velocities are for the γ ray of 36.2 keV. They are calculated without the U, on the structure and in the magnetic order that r²SCAN+U gave. The coupling is eQVzz, for the ground level's tabulated quadrupole moment Q of +860 mb (Stone, IAEA, INDC(NDS)-0833, 2021).", "The hyperfine field rests on the calculated magnetic order, leaves out its orbital and dipolar parts, which can be as large, and isn't given as a value. It has hardly been tested at this nucleus, and may be several times off.", "The isomer shift is against a source of ¹⁸⁹Ir, from the density at the nucleus by a straight line that is fitted to the measured shifts of 5 sites. So few sites, none of them in an alloy, make the known error itself unsure, and three of them are complex ions, which we calculated in salts of our own choice. We haven't compared this nucleus's calculated couplings with measured ones.", "Spin–orbit coupling is left out, which can move the gradients at and beside Tl and Os. In our tests it moved some heavy elements' by next to nothing, and Bi's in Bi₂Se₃ by over half.", "The gradients are those of the magnetic state, whose order, uneven filling of the orbitals or slight distortion can give a site a gradient or an asymmetry that the structure's symmetry forbids.", "The gradient at Os depends on how its open d shell is filled, which spin–orbit coupling, left out here, can change. In our tests on four salts of Fe with nearly degenerate d orbitals, the splittings were mostly 1.6 to 3 times too large.", "The remaining notes are on the crystal's structure and ground state.", "The magnetic orders were compared without spin–orbit coupling, which is strong on Os, and can change which is lowest.", "r²SCAN+U can choose the wrong magnetic order, or give one to a crystal that really has none."], "caution": "Some of these results are doubtful; see the notes after them.", "values": {"sites": {"Os": {"isomer_shift_mm_per_s": -0.98, "quadrupole_coupling_mm_per_s": 0.14, "Vzz_1e21_V_per_m2": 0.19, "asymmetry": 0, "Vzz_axis": "along c", "contact_hyperfine_field_T": null}}}, "structure": {"cell": {"a": 5.178, "c": 4.699}, "sites": [["Tl", "1a", 0, 0, 0], ["Fe", "1d", "1/3", "2/3", 0.5], ["Os", "1f", "2/3", "1/3", 0.5], ["O", "6l", 0.3749, 0.0125, 0.7244]], "relaxed_in": "r²SCAN+U (U = 2.5 eV on Fe)", "starting_structure": "a calculated one from the Alexandria database"}, "ground_state": {"method": "r²SCAN+U", "program": "dft", "energy_above_hull_meV_per_atom": 92, "magnetic_order": "ferrimagnetic"}, "notes_on_the_results": {"notes": ["At Os, a coarser mesh of k-points changes the quadrupole coupling by 0.02 mm/s.", "At Os the calculation gives a contact hyperfine field of +65.6 T, counted as positive along the crystal's net spin moment.", "By Löwdin's projections in the DFT code, Os's d orbitals hold 5.59 electrons, and dxy + dx²−y² − (dxz + dyz)/2 − dz² is −0.05, with z along the axis of Vzz. These counts move charge from anions to cations, so they compare only between sites with like neighbours, and to about 0.03 electron. A positive imbalance makes Vzz more positive, but uneven p orbitals, which aren't counted, often outweigh it.", "The remaining notes are on the crystal's structure and ground state.", "The electrons with a U may settle in several states, and this is the lowest that a search found in this cell.", "The crystal comes out as a metal with its U, which suits insulators: a U favours moments, and an order of charges or orbitals that would open a gap can be missed."]}, "run_times": {"this_property": ["r²SCAN single point with electric field gradients (9 atoms, 4,050 k-points, spin-polarised): 2.0 min on 16 vCPUs (Intel Xeon).", "r²SCAN single point with electric field gradients on a coarser k-mesh as a check (9 atoms, 2,016 k-points, spin-polarised): 89 s on 4 vCPUs (Intel Xeon).", "r²SCAN single point (9 atoms, 96 k-points, spin-polarised): 21 s on 4 vCPUs (Intel Xeon).", "r²SCAN single point, 2 runs (9 atoms, 1,100 k-points, spin-polarised): 47 to 68 s each on 16 vCPUs (Intel Xeon).", "Together these used 70 vCPU-minutes."]}}